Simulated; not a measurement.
{"material": "amorphous Sb₄₀Se₃₄Te₂₆", "nominal_atomic_percent": {"Sb": 40.0, "Se": 34.0, "Te": 26.0}, "how_its_cells_were_made": "A learned potential (a NEP) cooled 6 melts of about 100 atoms (starting temperature 1200 K) at 0.7 to 2.1 K/ps, under 0.3 GPa, and another, PET-MAD, annealed them. VASP, in r²SCAN+rVV10 without spin, then relaxed each glass's atoms and volume at 0 K. The melts were cooled under a load, which was chosen to bring six trial glasses near their measured densities. So fast a quench leaves more disorder than a real glass has, and the composition may really crystallise or unmix.", "remarks": ["Some of these results are doubtful; see the notes after them."], "cell": "Number 1 of 5. One cell's values scatter about the glass's.", "atoms_in_the_cell": {"Sb": 40, "Se": 34, "Te": 26}, "structure": {"method": "A learned potential's quench, last relaxed in r²SCAN+rVV10 by our DFT code.", "cubic_cell_side_angstrom": 14.926, "positions_angstrom": {"Sb": [[13.16, 10.43, 3.9], [1.53, 4.21, 13.96], [6.82, 6.68, 3.97], [3.57, 8.14, 0.26], [4.5, 4.78, 1.57], [8.05, 12.69, 6.47], [9.22, 5.29, 14.14], [1.35, 9.47, 5.99], [5.16, 12.11, 0.45], [12.31, 13.95, 5.31], [10.81, 9.12, 10.4], [0.43, 0.22, 12.05], [9.62, 1.82, 11.6], [12.95, 4.7, 13.5], [12.48, 4.63, 4.31], [7.5, 8.69, 9.16], [2.07, 11.41, 12.97], [8.85, 14.22, 14.36], [7.53, 4.85, 10.08], [13.02, 6.74, 7.77], [4.48, 1.59, 6.37], [0.98, 3.41, 5.88], [12.02, 7.07, 1.53], [5.49, 0.79, 9.83], [8.56, 9.92, 13.51], [12.46, 12.34, 0.29], [10.0, 2.15, 5.98], [4.57, 11.25, 6.11], [13.76, 11.72, 9.45], [4.61, 6.89, 11.87], [1.82, 10.9, 2.1], [4.9, 1.05, 14.89], [4.16, 6.89, 7.86], [1.25, 4.85, 9.94], [2.47, 2.14, 2.64], [2.27, 13.6, 8.89], [12.92, 2.48, 9.72], [6.99, 2.25, 3.49], [9.88, 12.91, 11.33], [10.14, 9.14, 6.26]], "Se": [[6.74, 6.74, 7.48], [3.16, 1.63, 8.59], [1.2, 9.44, 14.72], [13.65, 7.05, 14.47], [11.73, 9.71, 1.85], [11.74, 2.14, 4.01], [2.6, 13.0, 0.05], [9.9, 7.39, 8.2], [2.99, 13.94, 11.36], [7.61, 6.94, 11.67], [11.01, 10.49, 12.84], [1.76, 2.89, 11.72], [10.38, 3.15, 9.5], [4.27, 0.19, 2.37], [12.44, 7.96, 5.48], [4.28, 9.74, 2.19], [12.56, 4.24, 6.84], [3.85, 8.57, 5.67], [10.89, 5.55, 12.16], [13.34, 9.07, 9.88], [9.76, 7.58, 0.36], [2.38, 11.87, 4.82], [7.34, 10.14, 6.81], [5.9, 14.01, 13.55], [14.8, 14.71, 9.54], [4.18, 4.36, 13.94], [2.45, 6.25, 1.97], [7.37, 3.07, 12.0], [13.61, 5.04, 10.35], [0.11, 4.5, 3.71], [1.4, 1.03, 4.72], [12.8, 1.52, 12.09], [8.57, 0.48, 4.49], [8.51, 14.9, 10.15]], "Te": [[9.03, 8.34, 3.71], [11.3, 14.85, 0.8], [7.64, 1.8, 0.68], [10.27, 12.12, 4.53], [7.41, 11.62, 11.53], [1.52, 10.78, 9.29], [4.57, 8.97, 9.8], [4.95, 10.24, 13.29], [3.73, 4.22, 5.52], [10.52, 11.57, 8.86], [6.42, 6.81, 1.11], [1.64, 6.94, 11.75], [0.42, 8.6, 3.35], [8.47, 11.73, 0.8], [6.25, 12.5, 4.27], [6.85, 2.33, 7.78], [5.49, 13.2, 8.56], [14.22, 12.35, 6.67], [14.24, 12.83, 2.44], [11.22, 3.85, 0.68], [8.68, 4.52, 3.69], [0.9, 1.65, 0.35], [11.08, 0.06, 7.58], [14.19, 12.52, 12.84], [4.67, 4.69, 10.11], [0.82, 6.62, 7.08]]}}, "density": {"method": "The volume that VASP's r²SCAN+rVV10 gave after the learned potential's quench.", "known_error": "It was about 4% under the measured density in 32 chalcogenide glasses and films.", "g_per_cm3": 5.43}, "thermal_conductivity": {"method": "Calculated by the harmonic theory of Allen and Feldman, in r²SCAN+rVV10 without spin, by our plane-wave PAW DFT code. That relaxed the cell's atoms again at its volume, to 0.003 eV/Å, and found its force constants by perturbation theory, at 300 eV and Γ. They were interpolated to 4×4×4 wavevectors, with the long-ranged forces of the Born charges. A mode's diffusivity sums its couplings to the others by the heat flux, and we gave that sum's delta function a Gaussian's standard deviation of 0.3 meV, which is four spacings of the lower half of the modes. The modes have Bose–Einstein statistics, and the structure is frozen at every temperature. Anharmonicity, the long free paths of sound waves, any electrons' heat and a film's interfaces are left out.", "known_error": "It usually reads low, and it failed its check on changes. For about 35 chalcogenide glasses and films at room temperature, it gave a median of about 0.75 of the measured value, and 0.6 to 1.15 for eight in ten. Most bulk selenides read about 0.7, as did Ge₂Sb₂Te₅, the best-measured film, while one laboratory's films and two Te-rich glasses mostly read high. It followed the changes among bulk Ge–Ga–Se glasses, but among like tellurides it did worse than assuming none. Other temperatures are unchecked, and many such glasses soften or crystallise below 600 K.", "cautions": ["Some of these results are doubtful; see the notes after them."], "at_300_k_w_per_m_k": 0.175, "along_x_y_and_z_at_300_k_w_per_m_k": [0.196, 0.171, 0.159], "by_temperature_w_per_m_k": {"100 K": 0.16, "150 K": 0.169, "200 K": 0.172, "250 K": 0.174, "300 K": 0.175, "400 K": 0.176, "500 K": 0.177, "600 K": 0.177}, "notes_on_the_results": {"cautions": ["In this cell, some interpolated modes away from Γ are imaginary, and are left out."]}}, "dielectric_response": {"method": "Perturbation theory in r²SCAN+rVV10 by our DFT code, on one shifted k-point, with the ions' part from the harmonic modes at Γ. One soft mode can dominate that part in a cell.", "known_error": "These weren't checked against measurements, and defect levels in a quenched cell's gap can inflate them. In 99 chalcogenide cells the electronic constant was a median 6% above that of a method in VASP, and the static one 9%. In this cell, the program warned that the k-points may be too few for this response.", "electronic_dielectric_constant": 14.0, "static_dielectric_constant": 50.8, "mean_born_charges_e": {"Sb": 3.42, "Se": -2.56, "Te": -1.92}}, "notes_on_the_results": {"remarks": ["1 of the 6 melts showed Bragg peaks at first, and ended amorphous only when cooled again, faster.", "1 of the 6 melts ended with crystallites or stacked layers, and is left out."]}, "run_times": ["r²SCAN+rVV10 relaxation, perturbation theory with a field and Allen–Feldman sums in our DFT code (100 atoms): 2,991 s on 16 vCPUs (AMD EPYC)."]}